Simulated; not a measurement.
{"formula": "TiSnO4", "space_group": "Cm", "property": "point defect", "of": {"defect": "Al on Ti's site", "site": ["Ti", "2a", 0, 0, 0]}, "method": {"name": "r²SCAN supercell at one k-point, searched from several starting structures in PBEsol, relaxed in VASP, given its energies by single points in our DFT code, corrected for its size, and set against HSE06's band edges", "program": "VASP 6.6.1 for the supercells' structures, with our DFT code for their energies, our DFT code for the band edges and the permittivity, and pydefect 0.10.1 for the correction", "known_error": "Twenty-four acceptors' levels were 0.26 eV from measured ones on average, and mostly too deep, and localised holes were up to 0.8 eV too deep; formation energies were 0.5 eV off for Schottky and Frenkel pairs, nearly all in halides, and a like calculation of neutral oxygen vacancies was 0.8 eV off. All those tests but the oxygen vacancies' had VASP's energies for the supercells, and not our DFT code's. The cells weren't relaxed again in our DFT code, which would usually change the energies only slightly. A capture's relaxation and emission peak are more sensitive to that."}, "notes": ["Charges from +1 to −1 were calculated, in a supercell of 90 atoms whose images lie 9.9 Å apart. There, at one mean-value k-point, away from Γ, VASP relaxed twelve defect structures with PBEsol, and then, with r²SCAN, the best at each charge that the defect held. A relaxation stops, often at its first step in the second functional, once it is predicted to gain under 4 meV more in the first or 8 meV in the second, and that gain is counted. One that runs out of steps may have up to 50 meV left. The size correction (after Kumagai and Oba) uses a static permittivity of 19 to 59 by axis. Of three sites it is on the one that is lowest at a charge of −1, by 0.16 and 0.17 eV in PBEsol. Its other charges were started only there, and on another site its levels may differ.", "The remaining notes are on the crystal's structure and ground state.", "The gap in r²SCAN is typically 20 to 30% too narrow, by our tests."], "caution": "Some of these results are doubtful; see the notes after them.", "values": {"host_band_gap_eV": 3.67, "stable_charges": [1, 0, -1], "transition_levels": [{"charges": "+1/0", "above_valence_band_eV": null, "below_conduction_band_eV": null}, {"charges": "0/-1", "above_valence_band_eV": 0.78, "below_conduction_band_eV": 2.89, "kind": "hole localised at the defect"}], "formation_energy_with_fermi_level_at_valence_band_top_eV": {"+1": null, "0": 1.52, "-1": 2.31}, "formation_energy_with_fermi_level_in_mid_gap_eV": 0.47, "growth_for_these_energies": {"favours_the_defect": "most", "chemical_potentials_from_elements_at_0_K_eV": {"Al": -6.62, "Ti": -7.78}, "in_equilibrium_with": ["the phases into which the crystal would decompose, in its place", "O₂ gas at 1000 K and 1 bar", "solid TiO₂ from the Materials Project", "solid Al₂O₃ from the Materials Project"]}, "unpaired_electrons": {"+1": null, "0": 1, "-1": 0}, "capture_of_a_carrier": {"charge_before": 0, "captures": "electron", "zero_phonon_line_eV": 2.89, "relaxation_energy_eV": 1.17, "mean_phonon_energy_meV": 56, "huang_rhys_factor": 20.9, "classical_barrier_to_nonradiative_capture_eV": 0.63, "emission_peak_if_radiative_eV": 1.72, "emission_width_at_300_K_eV": 0.68}}, "structure": {"cell": {"a": 9.078, "b": 6.603, "c": 7.346, "beta": 112.33}, "sites": [["Ti", "2a", 0, 0, 0], ["Ti", "2a", 0.02, 0, 0.5073], ["Ti", "2a", 0.3414, 0, 0.8175], ["Sn", "2a", 0.343, 0, 0.317], ["Sn", "2a", 0.6761, 0, 0.1499], ["Sn", "2a", 0.6811, 0, 0.6532], ["O", "2a", 0.1153, 0, 0.7772], ["O", "2a", 0.2446, 0, 0.5303], ["O", "2a", 0.4383, 0, 0.1052], ["O", "2a", 0.5667, 0, 0.8463], ["O", "2a", 0.7909, 0, 0.4534], ["O", "2a", 0.9136, 0, 0.1893], ["O", "4b", 0.0144, 0.297, 0.4802], ["O", "4b", 0.1692, 0.1922, 0.1442], ["O", "4b", 0.351, 0.3019, 0.829]], "relaxed_in": "r²SCAN", "starting_structure": "a calculated one from the Materials Project"}, "ground_state": {"method": "r²SCAN", "program": "our DFT code", "energy_above_hull_meV_per_atom": 34, "magnetic_order": "none"}, "notes_on_the_results": {"notes": ["Aligned by the mean electrostatic potential, HSE06's valence-band top lies 0.76 eV below r²SCAN's, and its conduction-band bottom 0.50 eV above r²SCAN's, whose gap is 2.41 eV with the supercell's settings. These values leave out spin–orbit coupling, which hardly changes the ground state's gap. Unless it is said below, a deep level stays put while those edges move, so its depth changes by that edge's shift.", "The formation energies and levels are from single points in our DFT code with r²SCAN, at the same k-point, on the structures that VASP relaxed: the perfect cell's and the defect's at charges of +1 and −1, and also as the trapped hole distorts it. The elements' energies are our DFT code's too, as the chemical potentials are. The structures, the spins, the orbitals that decide which states count and the relaxation that follows a capture are VASP's. So are r²SCAN's own gap and band edges above, and the energy by which the perfect crystal traps a carrier, which therefore compares only roughly with the energies here.", "The level (+1/0) isn't settled, since if the localised hole comes out too deep, it comes out too near the valence band. At the level (0/−1) the hole is localised on a single O (one with 1 Al, 1 Sn and 1 Ti neighbours). Its energy is taken from the orbital that it empties, in the distorted cell with that orbital filled, since r²SCAN would spread it out, and moves with the valence-band top from r²SCAN to HSE06.", "At a charge of −1, it has 6 O at 1.89 to 2.14 Å, where Ti had 6 O at 1.84 to 2.25 Å. At a charge of +1, it has 6 O at 1.82 to 2.00 Å, where Ti had 5 O at 1.84 to 1.96 Å, and lies 0.4 Å off the site, and one O atom has moved 1.0 Å off its site, and two O have formed a bond of 1.52 Å. At a charge of 0 the defect has the localised hole. 79% of its orbital is on one O. The O's bond to Al, of 1.90 Å, lengthens by 0.08 Å, its bond to Ti, of 1.98 Å, lengthens by 0.33 Å, and its bond to Sn, of 2.05 Å, lengthens by 0.08 Å.", "These energies put the crystal 34 meV per atom above its competing phases of other formulas, so it is taken as level with them, which narrows the chemical potentials' range or fixes them.", "At a charge of 0 the defect can capture an electron from the conduction-band bottom, which frees 2.89 eV. The atoms then move, by 2.4 amu^½ Å in mass-weighted distance, and give 1.17 eV to phonons, so the emission peaks at 1.72 eV. Of that relaxation, 0.33 eV is the correction for the cell's size, mostly for the ions' polarisation beyond it. The motion and its forces are only those within the cell. By the forces that set off that motion, the phonons' mean energy is 56 meV, and so the Huang–Rhys factor is 21. That makes the band 0.60 eV wide at half its height in the cold, and 0.68 eV at 300 K. The two states' parabolas cross 0.63 eV up, which is the classical barrier to capture without light. Any error in HSE06's gap passes into these energies. Stiff modes rule the phonons' mean energy, so the Huang–Rhys factor is a lower bound. The electron is taken from its band's edge, though by this method it first traps itself in this crystal, by 0.29 eV, which would lower the zero-phonon line by as much. In our tests in GaN, this method's emission peaks were 0.15 to 0.9 eV too low.", "By this method a hole also traps itself in the perfect crystal, by 0.37 eV, so no more than the rest of its depth binds it to the defect.", "O₂ is taken as no richer than at 1000 K and 1 bar, and all else is at 0 K. With the Fermi level less than 1.37 eV below the conduction-band bottom its energy is below zero, so it would form until it had pushed the Fermi level back.", "The charge 0 is stable by only 0.13 eV, which is within this method's error, so it may not be stable at all. This Al has no valence electron left to give once the defect's charge is −1, so at +1 the further holes are on the host's atoms. Only the nearest neighbours are listed, so longer bonds may be left out. In such a compound of Ti, HSE06's gap may be too wide as well as too narrow, and the levels' depths err with it. The edges' error also passes into the formation energies of charged states, and of those with a shallow or localised carrier.", "With two or more holes, this defect may have a lower structure than the search found, since two O atoms can then bond, and not every pair was tried. So the values that this is likeliest to change aren't given, and the others are for the structures that were found.", "The remaining notes are on the crystal's structure and ground state.", "Another structure of this formula, one from the Materials Project in space group Cmmm, lies 9 meV per atom below the crystal."]}, "run_times": {"this_property": ["Our DFT code, r²SCAN single point (18 atoms, 48 k-points): 13 s on 4 vCPUs (AMD EPYC).", "Our DFT code, HSE06 single point (18 atoms, 48 k-points): 56 s on 16 vCPUs (AMD EPYC).", "Our DFT code, r²SCAN single point with band energies (18 atoms, 100 k-points, bands at 4 k-points): 22 s on 4 vCPUs (AMD EPYC).", "Our DFT code, r²SCAN DFPT Γ-point phonons, permittivity and Born charges with their ground state (18 atoms, 75 k-points, further k-points of its own for the field's response): 65 s on 16 vCPUs (AMD EPYC).", "pydefect, finite-size charge corrections, 20 runs: 2 to 5 s each on 4 vCPUs, summing to 49 s.", "Our DFT code, r²SCAN single point, 4 runs (90 atoms, 1 k-point): from 78 s to 93 s (both of those: charged cell) on 4 vCPUs (Intel Xeon), summing to 5.5 min.", "Our DFT code, r²SCAN single point with band energies (18 atoms, 100 k-points, bands at 15 k-points): 51 s on 4 vCPUs (Intel Xeon).", "Its runs, timed or not, include those on the perfect crystal, and any on an element, but not those behind its hull of competing phases."]}}